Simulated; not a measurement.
{"formula": "Ag3OsBr9", "space_group": "Cc", "property": "Bader charges", "method": {"name": "r²SCAN+rVV10, with Bader's analysis of the density", "program": "our DFT code", "known_error": "In our tests on over 100 crystals, our DFT code's and VASP's mean charges of an element differed by 0.01 e in the median, and by about 0.3 e at most, in perchlorates, where our DFT code's match a calculation with all the electrons."}, "notes": ["Sites are numbered by element in the order of the structure's list, and are given only where an element's atoms differ by 0.05 e or more.", "A Bader charge is not an oxidation state: in a salt it's usually smaller, and in an alloy it also counts how the atoms share the space.", "Our own script averages the atoms' charges, and gives any maximum of the density on a bond between two like atoms of a non-metal or metalloid to those atoms.", "Electrons between the atoms, as in an electride, count as an atom's unless the density has a maximum there.", "The values leave out spin–orbit coupling.", "The remaining notes are on the crystal's structure and ground state.", "Without a U, r²SCAN+rVV10 can turn an insulating oxide or halide with moments into a metal.", "The magnetic orders were compared without spin–orbit coupling, which is strong on Os, and can change which is lowest.", "r²SCAN+rVV10 can give a metal moments that are too large, or that the real one lacks, and can choose the wrong order."], "caution": "The crystal's structure or ground state is in some doubt; see the notes after the results.", "values": {"mean_charges_e": {"Ag": 0.59, "Os": 1.16, "Br": -0.32}, "charges_of_unlike_sites_e": {"Ag1": 0.59, "Ag2": 0.55, "Ag3": 0.62, "Br1": -0.34, "Br2": -0.32, "Br3": -0.3, "Br4": -0.39, "Br5": -0.32, "Br6": -0.35, "Br7": -0.25, "Br8": -0.34, "Br9": -0.31}, "mean_basin_volumes_Å3": {"Ag": 20.0, "Os": 15.0, "Br": 32.2}}, "structure": {"cell": {"a": 13.417, "b": 9.928, "c": 11.348, "beta": 101.93}, "sites": [["Ag", "4a", 0, -0.0158, 0], ["Ag", "4a", 0.0657, 0.3485, 0.1727], ["Ag", "4a", 0.1959, 0.3521, 0.8539], ["Os", "4a", 0.262, 0.2608, 0.5103], ["Br", "4a", 0.0152, 0.4213, 0.7515], ["Br", "4a", 0.1193, 0.1554, 0.3667], ["Br", "4a", 0.1547, 0.4579, 0.5206], ["Br", "4a", 0.1309, 0.1741, 1.0314], ["Br", "4a", 0.1989, 0.1557, 0.6825], ["Br", "4a", 0.3185, 0.364, 0.336], ["Br", "4a", 0.3676, 0.0673, 0.4969], ["Br", "4a", 0.3743, 0.2898, -0.0267], ["Br", "4a", 0.3989, 0.3731, 0.6532]], "relaxed_in": "r²SCAN+rVV10", "starting_structure": "a calculated one from the Alexandria database"}, "ground_state": {"method": "r²SCAN+rVV10", "program": "our DFT code", "energy_above_hull_meV_per_atom": 44, "magnetic_order": "antiferromagnetic"}, "notes_on_the_results": {"notes": ["The remaining notes are on the crystal's structure and ground state.", "The crystal's relaxation moved far from the starting structure."]}, "run_times": {"this_property": ["Our DFT code, r²SCAN+rVV10 single point with Bader charges (52 atoms, 72 k-points, spin-polarised): 48 min on 16 vCPUs (Intel Xeon)."]}}